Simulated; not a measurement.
{"formula": "Tl2MgSnO6", "space_group": "R3", "property": "effective masses", "method": {"name": "r²SCAN without spin–orbit coupling or phonons, as the bare bands' conductivity masses, averaged over each edge's carriers at 300 K", "program": "The DFT code and BoltzTraP2 26.3.1"}, "notes": ["A carrier's mass is the harmonic mean over directions.", "The distance to the next band is the least at one k-point, among the states within 0.1 eV of the edge.", "Spin–orbit coupling on its heavy atoms can change the masses markedly.", "Coordinates of k are in the reciprocal axes of the conventional cell.", "The remaining notes are on the crystal's structure and ground state.", "The gap of an oxide of Zn, Cd, In or tetravalent Sn in r²SCAN is often half the real one."], "caution": "Some of these results are doubtful; see the notes after them.", "values": {"electron_mass_mₑ": 0.22, "electron_masses_by_direction_mₑ": {"in the ab plane": 0.21, "along c": 0.23}, "electron_density_of_states_mass_mₑ": 0.21, "effective_density_of_conduction_states_at_300_K_per_cm3": 2.4e+18, "conduction_bottom_at": "Γ", "distance_to_the_next_conduction_band_eV": 2.51, "hole_mass_mₑ": 3.2, "hole_masses_by_direction_mₑ": {"in the ab plane": 2.7, "along c": 5.0}, "hole_density_of_states_mass_mₑ": 6.1, "effective_density_of_valence_states_at_300_K_per_cm3": 3.7e+20, "valence_top_at": "Γ", "distance_to_the_next_valence_band_eV": 0.0}, "structure": {"cell": {"a": 5.507, "c": 14.257}, "sites": [["Tl", "3a", 0, 0, 0], ["Tl", "3a", 0, 0, 0.5003], ["Mg", "3a", 0, 0, 0.2248], ["Sn", "3a", 0, 0, 0.7228], ["O", "9b", 0.0573, 0.3472, 0.7949], ["O", "9b", 0.0599, 0.7049, 0.2958]], "relaxed_in": "r²SCAN", "starting_structure": "a calculated one from the Alexandria database"}, "ground_state": {"method": "r²SCAN", "program": "dft", "energy_above_hull_meV_per_atom": 15, "magnetic_order": "none"}, "notes_on_the_results": {"notes": ["With spin–orbit coupling the valence top is at a point near k = (0, 0, 0.25), so the holes' masses may differ from these.", "The gap of these bands, 1.04 eV, is well under HSE06's with spin–orbit coupling, 1.86, so a light band's mass is probably too light."], "on_the_method": {"known_error": "We have no test on bands as narrow as its holes', whose masses depend strongly on the functional, and whose real carriers often hop as small polarons."}}, "run_times": {"this_property": ["r²SCAN single point with band energies, 2 runs (10 atoms, 4×4×4 k-mesh): 6 s (bands at 1 k-point) and 9 s (bands at 74 k-points) on 4 vCPUs (Intel Xeon).", "r²SCAN single point with band energies, 4 runs (10 atoms, 4×4×4 k-mesh): from 4 s (bands at 252 k-points) to 6 s (bands at 320 k-points) on 16 vCPUs (AMD EPYC), summing to 21 s.", "BoltzTraP2, band interpolation and Boltzmann transport (10 atoms, 6 bands, 584 irreducible k-points): 6 s on 4 vCPUs (AMD EPYC).", "Together these used 7.0 vCPU-minutes."]}}